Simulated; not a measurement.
{"formula": "MgO", "crystal": "MgO", "space_group": "Fm-3m", "property": "how much a point defect lowers the lattice thermal conductivity", "of": {"defect": "Nb on Mg's site", "site": "4a (0, 0, 0)", "charge": 3, "unpaired_electrons": 0, "guest's_distance_from_that_site_in_r²SCAN_Å": 0.0, "masses_amu": {"Nb": 92.9, "Mg": 24.3}, "1e20_per_cm3_as_percent_of_the_atoms": 0.092}, "series": ["Defects on Mg's site in MgO, at a charge of +3, as scatterers of heat", "Nb on Mg's site in MgO, at each charge, as a scatterer of heat", "Nb on Mg's site in different crystals, at a charge of +3, as a scatterer of heat"], "method": {"programs": "VASP 6.6.1 for the forces, phono3py 4.13 for three-phonon scattering and the Boltzmann equation, FourPhonon 1.3 for four-phonon scattering, and our own scripts for the sum over the three lowest branches, isotope scattering (by Tamura's formula), relaxations, force constants and T-matrix", "steps": ["The defect's spin and starting structure were taken from a separate search of ours in VASP, among several structures. By that search's energies in r²SCAN, set against HSE06's band edges, this is its stable charge for Fermi levels from 0 to 2.77 eV above the valence-band top, in a gap of 6.54 eV.", "It was relaxed in r²SCAN in supercells of 64 and 216 sites, and from r²SCAN's structure in HSE06 and in PBEsol in 64, each at that method's own lattice constants, in a uniform background charge. Since one k-point can distort a defect in the small supercell, r²SCAN relaxed it there with 4 symmetric ones, and the force that one alone then leaves was taken out of the other two methods' relaxations. Its distances and stretching constants are given for the large supercell in r²SCAN, and for the small one in the other two.", "In each of those, force constants were calculated for the guest and its first neighbours, and for any far-moved or spin-bearing atoms and their neighbours, by moves of ±0.02 Å, with symmetry used for equivalent atoms. In r²SCAN's small supercell that was done for the nearest 19 atoms, out to about the second neighbours, and every method takes the outer ones' part from there. HSE06 and PBEsol take the change from the small supercell to the large one from r²SCAN. Further out, to about 8 Å, the change in the force constants comes from the defect's strain and the pure crystal's third-order constants.", "Each phonon's rate of scattering is the T-matrix's, which holds to all orders for one defect in an endless crystal (after Mingo and others, 2010). It's averaged over the defect's orientations, multiplied by the concentration, and added to the phonon's other rates. A rate that is given for a frequency is a weighted mean over the phonons within about 12% of it, each scaled to it as the fourth power (or within about 20% and as the square, for the pure crystal's). So near a sharp resonance it can be far from the rate at that very frequency. Mass and bonds interfere, so their separate parts don't add up to the whole. A resonance here is a frequency at which one scattering channel's phase shift rises through an odd multiple of π/2, where that channel scatters as strongly as it can. It may be sharp or very broad, and is counted only if the shift goes on by at least 0.1π before it falls back. The shifts are found with the crystal's spectrum smoothed over about 0.2% of its highest frequency, so a resonance that needs a sharper feature of that spectrum, such as a flat band's edge, isn't counted. In 200 tests on coarser grids of frequencies and wavevectors, 96% gave the same result within 3%. In the others the lowest resonance moved by up to 60%, or was found on only one grid.", "The pure crystal was relaxed in each method, at 0 K and with no thermal expansion. HSE06's was relaxed in r²SCAN with the hybrid's change in the forces and stress added, as found in a supercell of 64 atoms.", "Its harmonic force constants come from moving each atom by ±0.02 Å, in r²SCAN in a supercell of 216 atoms. HSE06's and PBEsol's are those, plus the method's own difference from r²SCAN in 64 atoms. Each supercell has one k-point, away from Γ, and a cutoff of 420 eV. The dipoles' long-range part has VASP's Born charges in PBEsol, and the electronic permittivity in r²SCAN from our DFT code. It's multiplied by 1.01 in HSE06 and 0.92 in PBEsol, as fitted to their distant force constants.", "Its third- and fourth-order constants were fitted to the forces in small, randomly shaken supercells, in r²SCAN and in PBEsol. HSE06 has no fit of its own. It takes r²SCAN's, with the third order multiplied by 0.98, the ratio of the two methods' cubic forces in one shaken supercell.", "The conductivity is the lattice's alone, with three-phonon, four-phonon and natural isotope scattering, and is a mean over directions unless one is named. Relaxation times were summed over a mesh of 29,791 wavevectors, except in the three lowest branches, which our own script summed over 6,000 distinct ones that crowd towards Γ. There the three- and four-phonon rates are interpolated, with the three-phonon ones near Γ calculated on meshes two and four times as fine. For longer waves than were calculated, both are taken to fall as the square of the frequency. What the full solution of the Boltzmann equation adds to the relaxation times' result was taken from a mesh of 9,261 wavevectors, and the tunnelling between branches was added."], "known_error": "This method missed our pass mark against measurements at 300 K. For 11 impurities that give few free carriers, r²SCAN's added thermal resistivity is typically off by a factor of 1.6, either way, where the mark was 1.5. The worst three are off by 2.5 to 3, and the conductivity itself typically by 22%. Of 21 pairs of their samples that differ clearly, 15 are in the right order. A twelfth impurity gave no result. No oxide is in that check. It's much worse for dopants that give free carriers. For five in Si, 3C-SiC and GaN, the measured added resistivity is typically four times r²SCAN's, and can be far more, probably because the carriers' own scattering is left out. So these values aren't those of a crystal with that many free carriers. The change in the force constants is cut off beyond the nearest atoms, in every method alike. Against r²SCAN's own forces for a frozen sound wave, on ten dopants, that put the bonds' part of the scattering off by about 10% in the middle of the acoustic band, and by a typical factor of 1.5 (2.7 at worst) at the lowest frequencies tested, either way. Against published calculations of 12 defects, r²SCAN's added resistivity is within 40% for nine. For three shallow dopants it's about two to four times smaller than theirs, which we haven't explained."}, "results": {"r²SCAN": {"mean_conductivity_at_300_K_without_free_carriers_W_per_m_K": {"pure": 50.4, "1e17 per cm³": 50.3, "1e18 per cm³": 50.0, "1e19 per cm³": 47.5, "1e20 per cm³": 34.1, "1e21 per cm³": 14.6}, "defects_per_cm3_that_lower_it_by": {"a tenth": 1.9e+19, "half": 2.6e+20}, "with_1e20_defects_per_cm3": {"fall_at_300_K_percent": 32, "added_thermal_resistivity_at_300_K_m_K_per_kW": 9.4, "conductivity_at_300_K_with_part_of_the_scattering_W_per_m_K": {"the change of mass alone": 41.4, "the change of the bonds alone": 39.5}, "other_conductivities_W_per_m_K": {"at 200 K": {"pure": 81.8, "with_defects": 47.8}, "at 400 K": {"pure": 36.0, "with_defects": 26.8}, "at 600 K": {"pure": 22.3, "with_defects": 18.4}, "with boundaries that limit free paths to 20 nm, at 300 K": {"pure": 19.7, "with_defects": 15.0}, "with boundaries that limit free paths to 100 nm, at 300 K": {"pure": 32.9, "with_defects": 22.3}, "with boundaries that limit free paths to 1000 nm, at 300 K": {"pure": 44.2, "with_defects": 29.0}}, "below_which_half_of_the_heat_is_carried_by_relaxation_times_at_300_K": {"frequency_THz": {"pure": 6.9}, "free_path_nm": {"pure": 33}}, "mean_scattering_rates_of_phonons_at_300_K_per_ns": {"2 THz": {"by_the_defects": 1.1, "by_their_mass_alone": 1.0, "by_their_bonds_alone": 0.4, "in_the_pure_crystal": 55}, "3 THz": {"by_the_defects": 7.3, "by_their_mass_alone": 9.5, "by_their_bonds_alone": 1.9, "in_the_pure_crystal": 140}, "4 THz": {"by_the_defects": 56, "by_their_mass_alone": 100, "by_their_bonds_alone": 4.9, "in_the_pure_crystal": 300}, "6 THz": {"by_the_defects": 180, "by_their_mass_alone": 100, "by_their_bonds_alone": 45, "in_the_pure_crystal": 330}, "8 THz": {"by_the_defects": 160, "by_their_mass_alone": 31, "by_their_bonds_alone": 150, "in_the_pure_crystal": 370}, "12 THz": {"by_the_defects": 230, "by_their_mass_alone": 20, "by_their_bonds_alone": 230, "in_the_pure_crystal": 540}}}, "lowest_resonance": {"frequency_THz": 5.2}, "the_guest's_neighbours": [{"to": "6 O", "distance_Å": 1.99, "stretching_constant_eV_per_Å2": 8.7}], "Mg's_neighbours_in_the_pure_crystal": [{"to": "6 O", "distance_Å": 2.1, "stretching_constant_eV_per_Å2": 1.4}], "principal_stiffnesses_against_moving_that_atom_alone_eV_per_Å2": {"Nb": [32.9, 32.9, 32.9], "Mg in the pure crystal": [12.3, 12.3, 12.3]}}, "HSE06": {"mean_conductivity_at_300_K_without_free_carriers_W_per_m_K": {"pure": 51.2, "1e17 per cm³": 51.2, "1e18 per cm³": 50.9, "1e19 per cm³": 48.3, "1e20 per cm³": 34.4, "1e21 per cm³": 14.5}, "defects_per_cm3_that_lower_it_by": {"a tenth": 1.9e+19, "half": 2.5e+20}, "with_1e20_defects_per_cm3": {"fall_at_300_K_percent": 33, "added_thermal_resistivity_at_300_K_m_K_per_kW": 9.5, "conductivity_at_300_K_with_part_of_the_scattering_W_per_m_K": {"the change of mass alone": 42.0, "the change of the bonds alone": 39.5}, "other_conductivities_W_per_m_K": {"at 200 K": {"pure": 83.3, "with_defects": 48.1}, "at 400 K": {"pure": 36.7, "with_defects": 27.1}, "at 600 K": {"pure": 22.6, "with_defects": 18.6}, "with boundaries that limit free paths to 20 nm, at 300 K": {"pure": 19.8, "with_defects": 15.0}, "with boundaries that limit free paths to 100 nm, at 300 K": {"pure": 33.2, "with_defects": 22.2}, "with boundaries that limit free paths to 1000 nm, at 300 K": {"pure": 44.8, "with_defects": 29.1}}, "below_which_half_of_the_heat_is_carried_by_relaxation_times_at_300_K": {"frequency_THz": {"pure": 6.8}, "free_path_nm": {"pure": 34}}, "mean_scattering_rates_of_phonons_at_300_K_per_ns": {"2 THz": {"by_the_defects": 1.4, "by_their_mass_alone": 1.0, "by_their_bonds_alone": 0.61, "in_the_pure_crystal": 53}, "3 THz": {"by_the_defects": 8.9, "by_their_mass_alone": 9.8, "by_their_bonds_alone": 2.9, "in_the_pure_crystal": 130}, "4 THz": {"by_the_defects": 71, "by_their_mass_alone": 100, "by_their_bonds_alone": 7.3, "in_the_pure_crystal": 290}, "6 THz": {"by_the_defects": 170, "by_their_mass_alone": 100, "by_their_bonds_alone": 75, "in_the_pure_crystal": 330}, "8 THz": {"by_the_defects": 170, "by_their_mass_alone": 31, "by_their_bonds_alone": 160, "in_the_pure_crystal": 370}, "12 THz": {"by_the_defects": 230, "by_their_mass_alone": 20, "by_their_bonds_alone": 230, "in_the_pure_crystal": 540}}}, "lowest_resonance": {"frequency_THz": 5.1}, "the_guest's_neighbours": [{"to": "6 O", "distance_Å": 1.98, "stretching_constant_eV_per_Å2": 7.6}], "Mg's_neighbours_in_the_pure_crystal": [{"to": "6 O", "distance_Å": 2.1, "stretching_constant_eV_per_Å2": 1.3}], "principal_stiffnesses_against_moving_that_atom_alone_eV_per_Å2": {"Nb": [33.1, 33.1, 33.1], "Mg in the pure crystal": [12.3, 12.3, 12.3]}}, "PBEsol": {"mean_conductivity_at_300_K_without_free_carriers_W_per_m_K": {"pure": 50.5, "1e17 per cm³": 50.5, "1e18 per cm³": 50.2, "1e19 per cm³": 47.4, "1e20 per cm³": 33.1, "1e21 per cm³": 13.5}, "defects_per_cm3_that_lower_it_by": {"a tenth": 1.7e+19, "half": 2.3e+20}, "with_1e20_defects_per_cm3": {"fall_at_300_K_percent": 34, "added_thermal_resistivity_at_300_K_m_K_per_kW": 10, "conductivity_at_300_K_with_part_of_the_scattering_W_per_m_K": {"the change of mass alone": 41.4, "the change of the bonds alone": 38.2}, "other_conductivities_W_per_m_K": {"at 200 K": {"pure": 81.1, "with_defects": 45.4}, "at 400 K": {"pure": 36.2, "with_defects": 26.2}, "at 600 K": {"pure": 22.3, "with_defects": 18.1}, "with boundaries that limit free paths to 20 nm, at 300 K": {"pure": 20.0, "with_defects": 14.9}, "with boundaries that limit free paths to 100 nm, at 300 K": {"pure": 33.5, "with_defects": 22.0}, "with boundaries that limit free paths to 1000 nm, at 300 K": {"pure": 44.8, "with_defects": 28.5}}, "below_which_half_of_the_heat_is_carried_by_relaxation_times_at_300_K": {"frequency_THz": {"pure": 6.9}, "free_path_nm": {"pure": 30}}, "mean_scattering_rates_of_phonons_at_300_K_per_ns": {"2 THz": {"by_the_defects": 1.6, "by_their_mass_alone": 1.1, "by_their_bonds_alone": 0.67, "in_the_pure_crystal": 55}, "3 THz": {"by_the_defects": 11, "by_their_mass_alone": 11, "by_their_bonds_alone": 3.0, "in_the_pure_crystal": 150}, "4 THz": {"by_the_defects": 100, "by_their_mass_alone": 120, "by_their_bonds_alone": 7.3, "in_the_pure_crystal": 290}, "6 THz": {"by_the_defects": 160, "by_their_mass_alone": 92, "by_their_bonds_alone": 81, "in_the_pure_crystal": 310}, "8 THz": {"by_the_defects": 170, "by_their_mass_alone": 28, "by_their_bonds_alone": 160, "in_the_pure_crystal": 350}, "12 THz": {"by_the_defects": 240, "by_their_mass_alone": 19, "by_their_bonds_alone": 240, "in_the_pure_crystal": 550}}}, "lowest_resonance": {"frequency_THz": 4.9}, "the_guest's_neighbours": [{"to": "6 O", "distance_Å": 2.0, "stretching_constant_eV_per_Å2": 7.6}], "Mg's_neighbours_in_the_pure_crystal": [{"to": "6 O", "distance_Å": 2.1, "stretching_constant_eV_per_Å2": 1.3}], "principal_stiffnesses_against_moving_that_atom_alone_eV_per_Å2": {"Nb": [31.3, 31.3, 31.3], "Mg in the pure crystal": [11.8, 11.8, 11.8]}}}, "agreement": "At 300 K, 1e20 of these defects per cm³ lower the mean conductivity by 32% in r²SCAN, 33% in HSE06 and 34% in PBEsol. So the methods agree closely on the added resistivity, whose largest value is 1.10 times the smallest. Beside that of the Mg that it replaces, the guest's mean stiffness is 167% higher in r²SCAN, 170% higher in HSE06 and 166% higher in PBEsol. In every method the changes of mass and of the bonds scatter about equally. The lowest resonance is at 5.2 THz in r²SCAN, 5.1 THz in HSE06 and 4.9 THz in PBEsol.", "structure": {"host": {"cell_in_Å": {"r²SCAN": {"a": 4.193}, "HSE06": {"a": 4.197}, "PBEsol": {"a": 4.208}}, "sites_in_r²SCAN": [["Mg", "4a", 0.0, 0.0, 0.0], ["O", "4b", 0.5, 0.5, 0.5]], "starting_structure": "a measured one from the Crystallography Open Database"}, "the_guest's_place_in_r²SCAN_as_fractions_of_the_cell": [0.0, 0.0, 0.0], "nearby_atoms_in_r²SCAN_in_Å_from_the_guest_with_x_along_a_and_y_in_the_plane_of_a_and_b": [["Nb", 0.0, 0.0, 0.0], ["O", 0.0, 0.0, 1.99], ["O", 0.0, 1.99, 0.0], ["O", -1.99, 0.0, 0.0], ["O", 1.99, 0.0, 0.0], ["O", 0.0, -1.99, 0.0], ["O", 0.0, 0.0, -1.99], ["Mg", 2.18, 2.18, 0.0], ["Mg", -2.18, -2.18, 0.0], ["Mg", -2.18, 0.0, -2.18], ["Mg", 0.0, 2.18, -2.18], ["Mg", 2.18, 0.0, 2.18], ["Mg", 0.0, -2.18, 2.18], ["Mg", 2.18, -2.18, 0.0], ["Mg", 0.0, -2.18, -2.18], ["Mg", 2.18, 0.0, -2.18], ["Mg", -2.18, 2.18, 0.0], ["Mg", -2.18, 0.0, 2.18], ["Mg", 0.0, 2.18, 2.18]]}, "notes": {"on all the methods": ["These values are for this defect alone, spread at random, with no clusters or precipitates. The higher concentrations may be far more than the crystal can dissolve.", "A charged defect comes with free carriers or with other defects that balance its charge, and their own scattering is left out, as is any heat that carriers conduct. For a shallow dopant, the free carriers can scatter more than the dopant does.", "The charge's pull on the ions is included only within the supercell. In 16 tests in r²SCAN, carrying it on to 11 Å by Coulomb's law typically raised the added resistivity by about 10% (from −4 to +21%), so it's probably a little low here, unless other charges screen that pull. The rates at the lowest frequencies typically rose by half, and at most nearly threefold, while some others fell. In 56 more tests it moved the lowest resonance by over 10% in about a tenth, and at most by a factor of two.", "Spin–orbit coupling is left out.", "In r²SCAN, the added resistivity at 1e20 per cm³ changes by 0.83% without the finest mesh of wavevectors, by relaxation times, and by 1.1% if the second neighbours' own force constants come from the strain alone.", "The pure crystal's own force constants and scattering rates were calculated once beforehand, in 138 core-hours, which the runs below leave out.", "VASP prints its BRMIX warning once in a charged cell's first, rough run, since that starts from neutral atoms' density. That one is harmless."]}, "run_times": ["r²SCAN relaxation in VASP, 2 runs (64 to 216 atoms): 280 to 1,261 s each on 32 vCPUs (AMD EPYC, Intel Xeon).", "r²SCAN relaxation in VASP (64 atoms): 37 s on 16 vCPUs (AMD EPYC).", "r²SCAN force constants in VASP (64 atoms): 501 s on 16 vCPUs (AMD EPYC).", "the change in the force constants, and the supercell's stability, 4 runs: 1 to 3 s each on 4 vCPUs (AMD EPYC, Intel Xeon).", "r²SCAN force constants in VASP (216 atoms): 1,990 s on 32 vCPUs (AMD EPYC).", "the T-matrix, and the Boltzmann equation in phono3py, 3 runs: 316 to 457 s each on 16 vCPUs (AMD EPYC).", "the scattering's phase shifts, for any resonances, 3 runs: 73 to 79 s each on 16 vCPUs (AMD EPYC).", "HSE06 relaxation in VASP (64 atoms): 335 s on 16 vCPUs (AMD EPYC).", "HSE06 force constants in VASP (64 atoms): 917 s on 16 vCPUs (Intel Xeon).", "PBEsol relaxation in VASP (64 atoms): 112 s on 16 vCPUs (AMD EPYC).", "PBEsol force constants in VASP (64 atoms): 172 s on 16 vCPUs (Intel Xeon)."]}